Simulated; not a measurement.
{"formula": "Sr2ZnPtO6", "space_group": "R-3", "property": "lattice thermal conductivity", "of": {"temperature_K": 600}, "method": {"name": "the phonons' Boltzmann equation with three-phonon, four-phonon and isotope scattering but none by electrons or spins, and wave-like tunnelling between branches, on forces from r²SCAN", "program": "The DFT code, phono3py 4.13 and FourPhonon 1.3, with our own scripts for the force constants", "known_error": "In our tests near 300 K, some in PBEsol, crystals that were too anharmonic for this method or had imaginary modes came out at 0.3 to 4 times the measured value."}, "notes": ["The crystal is taken as perfectly ordered, and any mixing of its elements on one kind of site, as in a solid solution, would usually lower the conductivity, and greatly if their masses differ widely.", "The supercells' electrons are smeared by 0.2 eV, which weakens any anomaly that comes from the Fermi surface.", "Wavevectors q are in the reciprocal axes of the conventional cell.", "The values leave out spin–orbit coupling.", "The remaining notes are on the crystal's structure and ground state.", "Without a U, r²SCAN can turn an insulating oxide or halide with moments into a metal.", "The magnetic orders were compared without spin–orbit coupling, which is strong on Pt, and can change which is lowest.", "r²SCAN can give a metal moments that are too large, or that the real one lacks, and can choose the wrong order."], "caution": "Some of these results are doubtful; see the notes after them.", "structure": {"cell": {"a": 5.643, "c": 13.498}, "sites": [["Sr", "6c", 0, 0, 0.2498], ["Zn", "3a", 0, 0, 0], ["Pt", "3b", 0, 0, 0.5], ["O", "18f", 0.0101, 0.4522, 0.2488]], "relaxed_in": "r²SCAN", "starting_structure": "a calculated one from the Open Quantum Materials Database"}, "values": {"conductivity_W_per_m_K": null}, "ground_state": {"method": "r²SCAN", "program": "dft", "energy_above_hull_meV_per_atom": 34, "magnetic_order": "ferromagnetic"}, "notes_on_the_results": {"notes": ["The conductivity isn't settled, since at 600 K the calculated widths of its phonons are on average 20.7% of their frequencies, counting none as over 100%, and we trust this perturbation theory only up to 8%. Without four-phonon scattering, whose calculated rates are unsure once they are so high, the mean width would be 10.6%. The fitted force constants give no imaginary phonon.", "The solution itself came to 0.87 W/(m K), as a mean over directions. That and the figures below may be far off, and count as no values. In our tests, crystals that were too anharmonic mostly came out at 0.4 to 0.9 times their measured conductivities, but CuI at 4 times. The force constants were fitted to the forces in 142 randomly displaced supercells, without the long-range forces of Born charges, which need a gap.", "By direction, the solution came to 0.89 W/(m K) in the plane of a and b, and 0.82 along c.", "The forces are those of the ferromagnetic state that was calculated, at 0 K. Heat that the spins carry is left out, and so is their scattering of phonons. That scattering would lower the lattice's part, above all where the spins are disordered. In r²SCAN the crystal has no gap, or one of under 0.1 eV. Heat that electrons carry, which is most of a good metal's, is left out, and so is their scattering of phonons. In our test, InAs, InSb and black phosphorus, whose calculated gaps are under 0.1 eV, came within 13% of their measured conductivities. Cu, TiC and θ-TaN came within 15% of the lattice's part in published calculations that have that scattering, but W was 4 times as high. Al was about 2 to 3.5 times as high as published even without it. TiN, HfN, TaC and NbC, which were checked for their high values, were 4 to 9 times as high as published lattice parts.", "The heat capacity is 3.17 MJ/(m³ K). In displacements as large as classical thermal motion's, the cubic forces are 25% of the harmonic ones. The strongest bonds set that figure, which says little of a loosely held atom. Over all the modes, most of which carry little heat, the phonons' widths are on average 20.7% of their frequencies, and would be 10.6% without four-phonon scattering. Four-phonon collisions make 39% of the scattering of those that carry the heat.", "Half of the heat is carried by phonons below 114 cm⁻¹, and nine tenths below 571, in a spectrum that reaches 705 and whose widest gap runs from 400 to 481. Half is carried by free paths of over 0.36 nm, in modes that hold 8.6% of the heat capacity. Half is carried by phonons that are faster than 1.9 km/s, and half by those that live longer than 0.21 ps. These medians follow whichever modes still carry the heat, so more scattering can raise them.", "By frequency, in steps of 100 cm⁻¹ from zero, the shares of the heat are 47, 18, 4, 11, 1 and 14%, with 4% above 600. By branch, counted from the lowest at each wavevector, the first 6 carry 14, 23, 6, 3, 3 and 1%, and the other 24 together 50%.", "These are the 8 modes with the largest shares of the heat on this mesh of 1,215 wavevectors, each with its number of equivalent wavevectors, its frequency, speed and lifetime, and their joint share: branch 2 at q = (1/9, 0, 0), ×6, 19 cm⁻¹, 3.8 km/s, 1.0 ps, 1.7%; branch 1 at q = (1/9, 0, 0), ×6, 13 cm⁻¹, 4.0 km/s, 0.82 ps, 1.5%; branch 1 at q = (0, 1/9, 1/5), ×6, 23 cm⁻¹, 3.5 km/s, 0.80 ps, 0.9%; branch 3 at q = (1/9, 0, 1/5), ×6, 49 cm⁻¹, 5.1 km/s, 0.31 ps, 0.7%; branch 3 at q = (1/9, 0, 0), ×6, 37 cm⁻¹, 4.6 km/s, 0.29 ps, 0.7%; branch 2 at q = (0, 1/9, 1/5), ×6, 25 cm⁻¹, 2.8 km/s, 0.94 ps, 0.7%; branch 3 at q = (0, 0, 1/5), ×2, 27 cm⁻¹, 5.4 km/s, 0.95 ps, 0.6%; branch 2 at q = (1/9, 0, 1/5), ×6, 22 cm⁻¹, 2.9 km/s, 0.82 ps, 0.6%. The modes nearest Γ also stand for the longer waves that the mesh misses, so their shares, and those of the lowest frequencies, depend on the mesh. The four-phonon rates are sampled at random, so the lifetime and share of a mode that is scattered mostly that way can be far off.", "It would be 30% higher without four-phonon scattering, the same with one isotope of each element, and 1% lower by relaxation times, which treat every collision as resisting the flow. Tunnelling between modes gives 65% of it, or 0.57 W/(m K), which is left out of the shares of the heat above. In grains of 100 nm, whose walls scatter every phonon, it is 0.87 W/(m K), or 100% as much. That includes 0.57 W/(m K) of tunnelling, which was calculated again with the walls' scattering added to the modes' widths. Of the heat in those grains, tunnelling aside, half is carried below 116 cm⁻¹ and nine tenths below 571, and the lowest three branches carry 43%. With tunnelling, the conductivity within such a grain is 0.89 W/(m K) along a, 0.89 along b and 0.82 along c. Tunnelling isn't calculated again for the mean values without four-phonon scattering and with one isotope of each element, but is held at 0.57 W/(m K).", "By the fitted force constants, the lowest optical mode at Γ is 47 cm⁻¹, with 90% of its kinetic energy on O; and the lowest mode of the waves that double the cell, at q = (0, 1/2, 1), is 51 cm⁻¹, with 55% of its kinetic energy on O and 45% on Sr. A mode can be low because its atoms are heavy, so these shares needn't show which atom is held most loosely.", "At 600 K its phonons are strongly damped. Heat then also shifts their frequencies, which is left out, and can change the value by a third or more.", "A separate calculation of its harmonic spectrum, by frozen waves, found no imaginary mode at its own wavevectors.", "The remaining notes are on the crystal's structure and ground state.", "By the formula's charges, its Pt has four 5d electrons, and in an octahedron spin–orbit coupling usually leaves such an ion with no moment (J = 0). So the real crystal may well have no moments on Pt, and no order of them. In our tests K₂OsBr₆ and Ba₂YIrO₆ kept their moments even with the coupling, though both are really non-magnetic (Warzanowski et al., doi:10.1103/PhysRevB.108.125120, 2023; and Hammerath et al., arXiv:1707.06027, 2017)."]}, "run_times": {"this_property": ["Drawing of randomly displaced supercells: 1 s on 4 vCPUs (Intel Xeon).", "r²SCAN single point, 146 runs (spin-polarised): from 16 s (30 atoms, 50 k-points) to 1.7 min (50 atoms, 98 k-points) on 16 vCPUs (AMD EPYC), summing to 1.7 h.", "phono3py and FourPhonon, phonon Boltzmann transport with three-phonon scattering and randomly sampled four-phonon processes, after a fit of force constants to given forces (10 atoms, 1,215 three-phonon q-points): 5.7 min on 16 vCPUs (AMD EPYC).", "Together these used 29 vCPU-hours."]}}